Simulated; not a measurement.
{"formula": "BaPdAuBi2", "space_group": "P2_1/m", "property": "Mössbauer parameters", "of": {"nucleus": "197Au"}, "method": {"name": "r²SCAN+rVV10", "program": "dft", "known_error": "Those of linear gold(I) were 11 to 38% too small, and those of square-planar gold(III) up to 1.9 mm/s off, most of all where the measured one is near zero."}, "notes": ["Spin–orbit coupling is left out, which can move the gradients at and beside Au and Bi. In our tests it moved some heavy elements' by next to nothing, and Bi's in Bi₂Se₃ by over half.", "Where the asymmetry is near 1, the signs and Vzz's axis say little."], "values": {"sites": {"Au": {"isomer_shift_mm_per_s": null, "quadrupole_splitting_mm_per_s": 0.28, "Vzz_1e21_V_per_m2": 2.42, "asymmetry": 0.81, "Vzz_axis": "at 83° to its shortest bond (to Bi)"}}}, "structure": {"cell": {"a": 4.983, "b": 4.924, "c": 11.017, "beta": 91.25}, "sites": [["Ba", "2e", 0.2381, 0.25, 0.244], ["Pd", "2e", 0.253, 0.25, 0.6186], ["Au", "2e", 0.8035, 0.25, 1.0006], ["Bi", "2e", 0.2945, 0.25, 0.8659], ["Bi", "2e", 0.7484, 0.25, 0.5004]], "relaxed_in": "r²SCAN+rVV10", "starting_structure": "a calculated one from the Open Quantum Materials Database"}, "ground_state": {"method": "r²SCAN+rVV10", "program": "dft", "energy_above_hull_meV_per_atom": 25, "magnetic_order": "none"}, "notes_on_the_results": {"notes": ["The parameters are for atoms at rest. Velocities are for the γ ray of 77.3 keV. The splitting has the sign of eQVzz, for the ground level's tabulated quadrupole moment Q of +547 mb (Stone, IAEA, INDC(NDS)-0833, 2021).", "At Au the isomer shift comes out as +2.03 mm/s.", "At Au, a coarser mesh of k-points changes the quadrupole splitting by 0.02 mm/s.", "By Löwdin's projections in the DFT code, Au's d orbitals hold 9.71 electrons, and dxy + dx²−y² − (dxz + dyz)/2 − dz² is −0.01, with z along the axis of Vzz. These counts move charge from anions to cations, so they compare only between sites with like neighbours, and to about 0.03 electron. A positive imbalance makes Vzz more positive, but uneven p orbitals, which aren't counted, often outweigh it.", "The isomer shift is against a source in Pt, from the density at the nucleus by a straight line that is fitted to the measured shifts of 12 sites. It misses those by nearly a fifth of their range, so the shift isn't given as a value."]}, "run_times": {"this_property": ["r²SCAN+rVV10 single point with electric field gradients (10 atoms, 1,440 k-points): 42 s on 16 vCPUs (Intel Xeon).", "r²SCAN+rVV10 single point with electric field gradients on a coarser k-mesh as a check (10 atoms, 648 k-points): 2.1 min on 4 vCPUs (Intel Xeon).", "r²SCAN+rVV10 single point (10 atoms, 360 k-points): 25 s on 16 vCPUs (AMD EPYC).", "Together these used 26 vCPU-minutes."]}}